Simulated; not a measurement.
{"material": "amorphous Al₀.₉Ga₀.₁O₁.₅ on 4H-SiC", "family": "amorphous insulators on GaN and silicon carbide", "design": {"channel": "4H-SiC", "host": "Al", "guest": "Ga", "share": 0.1, "nitrogen": 0}, "what": "one periodic stack of amorphous Al₀.₉Ga₀.₁O₁.₅ and 4H-SiC(0001), with two interfaces", "formula": "Al41Ga5C120H24O81Si120", "method": "Quenched from the melt with the learned potential PET-MAD, and partly relaxed in r²SCAN with the channel's inner planes held. The barriers use this stack's line-up, HSE06 edges for the channel, and dielectric-dependent PBE0 edges for the vibrating glass. The channel is two mirrored halves, whose backs are capped with hydrogen and face each other across a gap.", "check_against_measurements": {"summary": "Barriers for holes were compared with 18 photoemission values from three groups, mostly of simple oxides on GaN. A change of insulator within one group's values was 0.63 eV off, against 1.03 eV for predicting no change, but among the metal oxides alone it was hardly better than predicting no change. Barriers for electrons failed the same check (1.6 eV off, no better than no change), and oxynitrides, the interface's own dipole and the other properties are unchecked.", "properties": {"barrier for holes": {"bar": "missed, with an error in a change of 0.63 eV, where 0.5 was allowed and predicting no change gives 1.03", "least_change_taken_as_resolved": "0.65 eV"}}, "failed": {"barrier for electrons": "an error in a change of 1.63 eV, against a bar of 0.50 and 1.60 for predicting no change"}}, "caveats": ["The hybrid's gaps of these glasses can miss those of real films by about 2 eV either way. Silica's is 9.9 eV against a measured 8.9 (Afanas'ev and Stesmans, 2000), and MgO's barriers on GaN are 2.3 eV for holes and 0.1 for electrons, against a measured 1.2 and 2.8 (Supardan and colleagues, 2019)."], "caution": "Some of these results are doubtful; see the notes after them.", "against_photoemission": "This very pair wasn't compared. In the check's Al₂O₃ on 4H-SiC, the insulator's conduction edge over the channel's valence edge is 0.82 eV below one group's measured value, and the barrier for holes is 0.71 eV above one group's measured value. This design may miss by another amount.", "quench_ps": 14.1, "barriers_ev": {"electrons": 0.349, "holes": 3.312}, "r2scan_gap_at_one_k_point_ev": 2.227, "largest_force_left_ev_angstrom": 0.102, "structure_from_learned_potential": {"lattice_angstrom": [[9.228, 5.328, 0.0], [-9.228, 5.328, 0.0], [0.0, 0.0, 44.483]], "sites_fractional": [["Si", 0.0073, 0.5059, 0.6156], ["Si", 0.1738, 0.8381, 0.6161], ["Si", 0.0091, 0.0046, 0.6161], ["Si", 0.1715, 0.3395, 0.6152], ["Si", 0.3392, 0.6711, 0.6156], ["Si", 0.3409, 0.1757, 0.6169], ["Si", 0.5053, 0.505, 0.6157], ["Si", 0.6694, 0.8386, 0.6169], ["Si", 0.5082, 0.0057, 0.6165], ["Si", 0.6716, 0.3384, 0.6152], ["Si", 0.8436, 0.6735, 0.6163], ["Si", 0.8387, 0.1766, 0.6162], ["C", 0.1725, 0.6711, 0.6018], ["C", 0.3398, 0.0065, 0.6032], ["C", 0.1729, 0.1729, 0.6022], ["C", 0.3386, 0.5049, 0.6017], ["C", 0.5031, 0.8377, 0.6017], ["C", 0.506, 0.339, 0.6016], ["C", 0.674, 0.6723, 0.6029], ["C", 0.8395, 0.0067, 0.6037], ["C", 0.6713, 0.1717, 0.6015], ["C", 0.8393, 0.5046, 0.6022], ["C", 0.007, 0.8382, 0.6015], ["C", 0.0053, 0.3391, 0.6016], ["Si", 0.1676, 0.6674, 0.5594], ["Si", 0.3344, 0.0012, 0.5601], ["Si", 0.1677, 0.1676, 0.5596], ["Si", 0.3341, 0.5008, 0.5593], ["Si", 0.5002, 0.834, 0.5595], ["Si", 0.5007, 0.334, 0.5593], ["Si", 0.668, 0.6677, 0.56], ["Si", 0.8343, 0.0012, 0.5602], ["Si", 0.6672, 0.1672, 0.5593], ["Si", 0.8342, 0.5007, 0.5595], ["Si", 0.001, 0.8341, 0.5594], ["Si", 0.0006, 0.3341, 0.5592], ["C", 0.1667, 0.5, 0.5454], ["C", 0.3333, 0.8333, 0.5454], ["C", 0.1667, 1.0, 0.5454], ["C", 0.3333, 0.3333, 0.5454], ["C", 0.5, 0.6667, 0.5454], ["C", 0.5, 0.1667, 0.5454], ["C", 0.6667, 0.5, 0.5454], ["C", 0.8333, 0.8333, 0.5454], ["C", 0.6667, 1.0, 0.5454], ["C", 0.8333, 0.3333, 0.5454], ["C", 0.0, 0.6667, 0.5454], ["C", 0.0, 0.1667, 0.5454], ["Si", 0.1667, 0.5, 0.5029], ["Si", 0.3333, 0.8333, 0.5029], ["Si", 0.1667, 1.0, 0.5029], ["Si", 0.3333, 0.3333, 0.5029], ["Si", 0.5, 0.6667, 0.5029], ["Si", 0.5, 0.1667, 0.5029], ["Si", 0.6667, 0.5, 0.5029], ["Si", 0.8333, 0.8333, 0.5029], ["Si", 0.6667, 1.0, 0.5029], ["Si", 0.8333, 0.3333, 0.5029], ["Si", 0.0, 0.6667, 0.5029], ["Si", 0.0, 0.1667, 0.5029], ["C", 0.1667, 0.6667, 0.4887], ["C", 0.3333, 0.0, 0.4887], ["C", 0.1667, 0.1667, 0.4887], ["C", 0.3333, 0.5, 0.4887], ["C", 0.5, 0.8333, 0.4887], ["C", 0.5, 0.3333, 0.4887], ["C", 0.6667, 0.6667, 0.4887], ["C", 0.8333, 0.0, 0.4887], ["C", 0.6667, 0.1667, 0.4887], ["C", 0.8333, 0.5, 0.4887], ["C", 0.0, 0.8333, 0.4887], ["C", 0.0, 0.3333, 0.4887], ["Si", 0.1667, 0.6667, 0.4462], ["Si", 0.3333, 0.0, 0.4462], ["Si", 0.1667, 0.1667, 0.4462], ["Si", 0.3333, 0.5, 0.4462], ["Si", 0.5, 0.8333, 0.4462], ["Si", 0.5, 0.3333, 0.4462], ["Si", 0.6667, 0.6667, 0.4462], ["Si", 0.8333, 0.0, 0.4462], ["Si", 0.6667, 0.1667, 0.4462], ["Si", 0.8333, 0.5, 0.4462], ["Si", 0.0, 0.8333, 0.4462], ["Si", 0.0, 0.3333, 0.4462], ["C", 1.0, 0.5, 0.4322], ["C", 0.1667, 0.8333, 0.4322], ["C", 0.0, 0.0, 0.4322], ["C", 0.1667, 0.3333, 0.4322], ["C", 0.3333, 0.6667, 0.4322], ["C", 0.3333, 0.1667, 0.4322], ["C", 0.5, 0.5, 0.4322], ["C", 0.6667, 0.8333, 0.4322], ["C", 0.5, 1.0, 0.4322], ["C", 0.6667, 0.3333, 0.4322], ["C", 0.8333, 0.6667, 0.4322], ["C", 0.8333, 0.1667, 0.4322], ["Si", 1.0, 0.5, 0.3897], ["Si", 0.1667, 0.8333, 0.3897], ["Si", 0.0, 0.0, 0.3897], ["Si", 0.1667, 0.3333, 0.3897], ["Si", 0.3333, 0.6667, 0.3897], ["Si", 0.3333, 0.1667, 0.3897], ["Si", 0.5, 0.5, 0.3897], ["Si", 0.6667, 0.8333, 0.3897], ["Si", 0.5, 1.0, 0.3897], ["Si", 0.6667, 0.3333, 0.3897], ["Si", 0.8333, 0.6667, 0.3897], ["Si", 0.8333, 0.1667, 0.3897], ["C", 0.1667, 0.6667, 0.3755], ["C", 0.3333, 0.0, 0.3755], ["C", 0.1667, 0.1667, 0.3755], ["C", 0.3333, 0.5, 0.3755], ["C", 0.5, 0.8333, 0.3755], ["C", 0.5, 0.3333, 0.3755], ["C", 0.6667, 0.6667, 0.3755], ["C", 0.8333, 0.0, 0.3755], ["C", 0.6667, 0.1667, 0.3755], ["C", 0.8333, 0.5, 0.3755], ["C", 0.0, 0.8333, 0.3755], ["C", 0.0, 0.3333, 0.3755], ["H", 0.1667, 0.6667, 0.3514], ["H", 0.3333, 0.0, 0.3514], ["H", 0.1667, 0.1667, 0.3514], ["H", 0.3333, 0.5, 0.3514], ["H", 0.5, 0.8333, 0.3514], ["H", 0.5, 0.3333, 0.3514], ["H", 0.6667, 0.6667, 0.3514], ["H", 0.8333, 0.0, 0.3514], ["H", 0.6667, 0.1667, 0.3514], ["H", 0.8333, 0.5, 0.3514], ["H", 0.0, 0.8333, 0.3514], ["H", 0.0, 0.3333, 0.3514], ["Si", 0.0003, 0.5013, 0.9996], ["Si", 0.1648, 0.8337, 0.9985], ["Si", 0.9915, 0.9999, 0.9974], ["Si", 0.1654, 0.334, 0.9989], ["Si", 0.3311, 0.6641, 0.9999], ["Si", 0.3284, 0.1661, 0.9985], ["Si", 0.4988, 0.5017, 0.0001], ["Si", 0.6658, 0.8357, 0.9994], ["Si", 0.4984, 0.9992, 0.9992], ["Si", 0.6633, 0.3337, 0.0018], ["Si", 0.8335, 0.6694, 0.9992], ["Si", 0.831, 0.168, 0.9995], ["C", 0.1666, 0.6679, 0.0139], ["C", 0.333, 0.0009, 0.0128], ["C", 0.1621, 0.1654, 0.0126], ["C", 0.332, 0.4998, 0.0142], ["C", 0.4973, 0.8328, 0.0132], ["C", 0.4965, 0.3332, 0.0142], ["C", 0.6663, 0.6692, 0.0137], ["C", 0.8292, 0.0012, 0.0141], ["C", 0.6631, 0.1661, 0.0141], ["C", 0.8324, 0.5008, 0.0135], ["C", 0.9993, 0.8361, 0.0131], ["C", 0.9981, 0.333, 0.0138], ["Si", 0.1667, 0.6669, 0.0563], ["Si", 0.3333, 0.0002, 0.0559], ["Si", 0.1655, 0.1662, 0.0557], ["Si", 0.3329, 0.4998, 0.0565], ["Si", 0.4994, 0.8333, 0.0563], ["Si", 0.499, 0.3331, 0.0566], ["Si", 0.6669, 0.6675, 0.0563], ["Si", 0.833, 0.0002, 0.0563], ["Si", 0.6659, 0.1662, 0.0567], ["Si", 0.8335, 0.5004, 0.0564], ["Si", 1.0, 0.8342, 0.0558], ["Si", 0.9998, 0.3331, 0.0562], ["C", 0.1667, 0.5, 0.0706], ["C", 0.3333, 0.8333, 0.0706], ["C", 0.1667, 1.0, 0.0706], ["C", 0.3333, 0.3333, 0.0706], ["C", 0.5, 0.6667, 0.0706], ["C", 0.5, 0.1667, 0.0706], ["C", 0.6667, 0.5, 0.0706], ["C", 0.8333, 0.8333, 0.0706], ["C", 0.6667, 1.0, 0.0706], ["C", 0.8333, 0.3333, 0.0706], ["C", 0.0, 0.6667, 0.0706], ["C", 0.0, 0.1667, 0.0706], ["Si", 0.1667, 0.5, 0.1132], ["Si", 0.3333, 0.8333, 0.1132], ["Si", 0.1667, 1.0, 0.1132], ["Si", 0.3333, 0.3333, 0.1132], ["Si", 0.5, 0.6667, 0.1132], ["Si", 0.5, 0.1667, 0.1132], ["Si", 0.6667, 0.5, 0.1132], ["Si", 0.8333, 0.8333, 0.1132], ["Si", 0.6667, 1.0, 0.1132], ["Si", 0.8333, 0.3333, 0.1132], ["Si", 0.0, 0.6667, 0.1132], ["Si", 0.0, 0.1667, 0.1132], ["C", 0.1667, 0.6667, 0.1274], ["C", 0.3333, 0.0, 0.1274], ["C", 0.1667, 0.1667, 0.1274], ["C", 0.3333, 0.5, 0.1274], ["C", 0.5, 0.8333, 0.1274], ["C", 0.5, 0.3333, 0.1274], ["C", 0.6667, 0.6667, 0.1274], ["C", 0.8333, 0.0, 0.1274], ["C", 0.6667, 0.1667, 0.1274], ["C", 0.8333, 0.5, 0.1274], ["C", 0.0, 0.8333, 0.1274], ["C", 0.0, 0.3333, 0.1274], ["Si", 0.1667, 0.6667, 0.1698], ["Si", 0.3333, 0.0, 0.1698], ["Si", 0.1667, 0.1667, 0.1698], ["Si", 0.3333, 0.5, 0.1698], ["Si", 0.5, 0.8333, 0.1698], ["Si", 0.5, 0.3333, 0.1698], ["Si", 0.6667, 0.6667, 0.1698], ["Si", 0.8333, 0.0, 0.1698], ["Si", 0.6667, 0.1667, 0.1698], ["Si", 0.8333, 0.5, 0.1698], ["Si", 0.0, 0.8333, 0.1698], ["Si", 0.0, 0.3333, 0.1698], ["C", 1.0, 0.5, 0.1838], ["C", 0.1667, 0.8333, 0.1838], ["C", 0.0, 0.0, 0.1838], ["C", 0.1667, 0.3333, 0.1838], ["C", 0.3333, 0.6667, 0.1838], ["C", 0.3333, 0.1667, 0.1838], ["C", 0.5, 0.5, 0.1838], ["C", 0.6667, 0.8333, 0.1838], ["C", 0.5, 1.0, 0.1838], ["C", 0.6667, 0.3333, 0.1838], ["C", 0.8333, 0.6667, 0.1838], ["C", 0.8333, 0.1667, 0.1838], ["Si", 1.0, 0.5, 0.2264], ["Si", 0.1667, 0.8333, 0.2264], ["Si", 0.0, 0.0, 0.2264], ["Si", 0.1667, 0.3333, 0.2264], ["Si", 0.3333, 0.6667, 0.2264], ["Si", 0.3333, 0.1667, 0.2264], ["Si", 0.5, 0.5, 0.2264], ["Si", 0.6667, 0.8333, 0.2264], ["Si", 0.5, 1.0, 0.2264], ["Si", 0.6667, 0.3333, 0.2264], ["Si", 0.8333, 0.6667, 0.2264], ["Si", 0.8333, 0.1667, 0.2264], ["C", 0.1667, 0.6667, 0.2406], ["C", 0.3333, 0.0, 0.2406], ["C", 0.1667, 0.1667, 0.2406], ["C", 0.3333, 0.5, 0.2406], ["C", 0.5, 0.8333, 0.2406], ["C", 0.5, 0.3333, 0.2406], ["C", 0.6667, 0.6667, 0.2406], ["C", 0.8333, 0.0, 0.2406], ["C", 0.6667, 0.1667, 0.2406], ["C", 0.8333, 0.5, 0.2406], ["C", 0.0, 0.8333, 0.2406], ["C", 0.0, 0.3333, 0.2406], ["H", 0.1667, 0.6667, 0.2646], ["H", 0.3333, 0.0, 0.2646], ["H", 0.1667, 0.1667, 0.2646], ["H", 0.3333, 0.5, 0.2646], ["H", 0.5, 0.8333, 0.2646], ["H", 0.5, 0.3333, 0.2646], ["H", 0.6667, 0.6667, 0.2646], ["H", 0.8333, 0.0, 0.2646], ["H", 0.6667, 0.1667, 0.2646], ["H", 0.8333, 0.5, 0.2646], ["H", 0.0, 0.8333, 0.2646], ["H", 0.0, 0.3333, 0.2646], ["O", 0.4802, 0.2967, 0.9139], ["Al", 0.9996, 0.5237, 0.8881], ["Al", 0.7012, 0.0412, 0.764], ["Ga", 0.2147, 0.9122, 0.8304], ["Al", 0.8998, 0.2381, 0.8212], ["O", 0.5274, 0.9098, 0.7575], ["O", 0.3547, 0.3608, 0.8134], ["O", 0.0472, 0.8551, 0.853], ["O", 0.1535, 0.0106, 0.7004], ["O", 0.0149, 0.508, 0.6535], ["O", 0.0939, 0.7247, 0.803], ["O", 0.3578, 0.7951, 0.9133], ["O", 0.0273, 0.3683, 0.7492], ["Al", 0.0531, 0.7035, 0.764], ["Al", 0.5956, 0.8171, 0.872], ["O", 0.5549, 0.3477, 0.7583], ["Al", 0.0102, 0.3442, 0.6763], ["O", 0.241, 0.5515, 0.8145], ["Al", 0.0856, 0.5715, 0.82], ["Al", 0.8632, 0.5362, 0.6801], ["O", 0.7346, 0.7929, 0.851], ["Al", 0.7528, 0.1185, 0.8858], ["O", 0.6907, 0.5185, 0.6955], ["O", 0.3336, 0.6592, 0.9618], ["O", 0.4924, 0.495, 0.6524], ["O", 0.2076, 0.6983, 0.7486], ["O", 0.6785, 0.2108, 0.9069], ["Al", 0.3001, 0.1665, 0.9239], ["O", 0.575, 0.3779, 0.8553], ["O", 0.554, 0.2179, 0.6998], ["Al", 0.1777, 0.2274, 0.8329], ["Al", 0.1239, 0.2833, 0.7667], ["Al", 0.868, 0.3684, 0.7392], ["O", 0.8283, 0.6636, 0.963], ["O", 0.6525, 0.8384, 0.6525], ["Ga", 0.0688, 0.982, 0.8897], ["O", 0.0091, 0.1874, 0.6957], ["O", 0.5949, 0.2263, 0.8184], ["O", 0.891, 0.5339, 0.7551], ["Al", 0.1535, 0.4896, 0.9457], ["Al", 0.5156, 0.3505, 0.6784], ["O", 0.9614, 0.9967, 0.9618], ["Al", 0.537, 0.8532, 0.6801], ["O", 0.1643, 0.8356, 0.9625], ["O", 0.2728, 0.1166, 0.8311], ["O", 0.6252, 0.9939, 0.8588], ["Al", 0.051, 0.2541, 0.8901], ["Al", 0.4509, 0.2705, 0.827], ["Al", 0.4932, 0.8226, 0.9395], ["O", 0.8977, 0.8518, 0.9106], ["O", 0.8412, 0.2115, 0.6529], ["O", 0.1887, 0.3561, 0.8607], ["O", 0.1711, 0.3527, 0.9625], ["Ga", 0.1858, 0.1825, 0.6803], ["O", 0.1273, 0.5936, 0.8587], ["O", 0.5169, 0.0009, 0.9603], ["O", 0.1728, 0.827, 0.653], ["Al", 0.5377, 0.1986, 0.7394], ["Al", 0.3688, 0.5215, 0.6798], ["O", 0.688, 0.0231, 0.6974], ["O", 0.0543, 0.2396, 0.8043], ["Al", 0.6472, 0.3657, 0.8907], ["O", 0.8726, 0.6794, 0.6529], ["O", 0.732, 0.5463, 0.8089], ["O", 0.5454, 0.6564, 0.7961], ["O", 0.3675, 0.8249, 0.6995], ["Al", 0.2686, 0.5461, 0.8555], ["O", 0.158, 0.1768, 0.9052], ["Al", 0.919, 0.9026, 0.8386], ["Al", 0.7443, 0.4107, 0.8326], ["Al", 0.69, 0.6891, 0.8167], ["Al", 0.374, 0.8688, 0.7384], ["O", 0.0421, 0.859, 0.7541], ["O", 0.523, 0.6789, 0.6989], ["O", 0.67, 0.3382, 0.6527], ["O", 0.3532, 0.3544, 0.6964], ["O", 0.0187, 0.0767, 0.853], ["O", 0.1652, 0.3462, 0.6527], ["Al", 0.6689, 0.1705, 0.6763], ["Al", 0.5837, 0.4253, 0.9426], ["O", 0.3596, 0.0314, 0.7444], ["Ga", 0.708, 0.5186, 0.7663], ["O", 0.2354, 0.991, 0.9061], ["O", 0.1943, 0.5192, 0.6981], ["O", 0.6525, 0.3227, 0.9635], ["O", 0.5333, 0.0143, 0.6533], ["Al", 0.6662, 0.1756, 0.9465], ["O", 0.6401, 0.8785, 0.91], ["O", 0.7378, 0.0896, 0.8034], ["O", 0.0785, 0.4291, 0.9082], ["O", 0.8701, 0.3757, 0.6988], ["O", 0.6581, 0.8437, 0.962], ["O", 0.1532, 0.1505, 0.7545], ["O", 0.9092, 0.4115, 0.8143], ["O", 0.7106, 0.2047, 0.7489], ["Al", 0.6896, 0.6793, 0.7074], ["O", 0.0338, 0.0013, 0.6524], ["O", 0.017, 0.5076, 0.9632], ["O", 0.3511, 0.1989, 0.6535], ["O", 0.8257, 0.4473, 0.87], ["O", 0.4434, 0.6587, 0.864], ["O", 0.5045, 0.4994, 0.9636], ["O", 0.8584, 0.8461, 0.8009], ["Al", 0.1892, 0.0267, 0.739], ["O", 0.811, 0.1679, 0.9628], ["Al", 0.1977, 0.7002, 0.6786], ["Al", 0.8747, 0.8624, 0.7612], ["Al", 0.3715, 0.5204, 0.7961], ["Ga", 0.2139, 0.8236, 0.9242], ["O", 0.3849, 0.9282, 0.8221], ["Al", 0.8521, 0.02, 0.706], ["Al", 0.5692, 0.0463, 0.8251], ["O", 0.3279, 0.1691, 0.9622], ["O", 0.833, 0.9985, 0.7477], ["O", 0.0289, 0.6894, 0.6966], ["O", 0.7172, 0.5223, 0.9148], ["O", 0.8951, 0.2378, 0.8608], ["O", 0.8526, 0.8517, 0.699], ["Al", 0.8761, 0.6851, 0.9255], ["Al", 0.1948, 0.5291, 0.7381], ["O", 0.0253, 0.6732, 0.9103], ["Al", 0.8234, 0.951, 0.9336], ["Al", 0.0203, 0.8512, 0.6781], ["O", 0.2849, 0.4623, 0.7605], ["O", 0.885, 0.1076, 0.908], ["O", 0.3366, 0.6669, 0.6534], ["O", 0.7376, 0.6876, 0.7474]]}, "structure_after_r2scan": {"lattice_angstrom": [[9.228, 5.328, 0.0], [-9.228, 5.328, 0.0], [0.0, 0.0, 44.483]], "sites_fractional": [["Si", 0.0038, 0.5012, 0.6159], ["Si", 0.1698, 0.8333, 0.6165], ["Si", 0.0053, 0.9997, 0.6164], ["Si", 0.1678, 0.3342, 0.6155], ["Si", 0.3355, 0.6663, 0.6158], ["Si", 0.3376, 0.1705, 0.617], ["Si", 0.5014, 0.5, 0.616], ["Si", 0.6652, 0.8335, 0.6172], ["Si", 0.5044, 0.0009, 0.6167], ["Si", 0.6689, 0.3346, 0.6155], ["Si", 0.8394, 0.6687, 0.6164], ["Si", 0.8347, 0.1712, 0.6163], ["C", 0.1693, 0.6671, 0.6021], ["C", 0.3365, 0.0019, 0.6035], ["C", 0.1696, 0.1684, 0.6024], ["C", 0.3351, 0.5005, 0.602], ["C", 0.4999, 0.8335, 0.6018], ["C", 0.5033, 0.335, 0.6018], ["C", 0.6702, 0.6679, 0.6032], ["C", 0.836, 0.0021, 0.6039], ["C", 0.668, 0.1678, 0.6018], ["C", 0.8365, 0.5006, 0.6023], ["C", 0.0035, 0.834, 0.6017], ["C", 0.0021, 0.3347, 0.6018], ["Si", 0.1671, 0.6667, 0.5595], ["Si", 0.3338, 0.0003, 0.5601], ["Si", 0.1672, 0.1668, 0.5597], ["Si", 0.3336, 0.5001, 0.5594], ["Si", 0.4996, 0.8332, 0.5596], ["Si", 0.5004, 0.3334, 0.5595], ["Si", 0.6674, 0.6669, 0.5601], ["Si", 0.8337, 0.0003, 0.5603], ["Si", 0.6665, 0.1665, 0.5594], ["Si", 0.8337, 0.4999, 0.5595], ["Si", 0.0005, 0.8333, 0.5595], ["Si", 0.0002, 0.3334, 0.5593], ["C", 0.1667, 0.5, 0.5454], ["C", 0.3333, 0.8333, 0.5454], ["C", 0.1667, 1.0, 0.5454], ["C", 0.3333, 0.3333, 0.5454], ["C", 0.5, 0.6667, 0.5454], ["C", 0.5, 0.1667, 0.5454], ["C", 0.6667, 0.5, 0.5454], ["C", 0.8333, 0.8333, 0.5454], ["C", 0.6667, 1.0, 0.5454], ["C", 0.8333, 0.3333, 0.5454], ["C", 0.0, 0.6667, 0.5454], ["C", 0.0, 0.1667, 0.5454], ["Si", 0.1667, 0.5, 0.5029], ["Si", 0.3333, 0.8333, 0.5029], ["Si", 0.1667, 1.0, 0.5029], ["Si", 0.3333, 0.3333, 0.5029], ["Si", 0.5, 0.6667, 0.5029], ["Si", 0.5, 0.1667, 0.5029], ["Si", 0.6667, 0.5, 0.5029], ["Si", 0.8333, 0.8333, 0.5029], ["Si", 0.6667, 1.0, 0.5029], ["Si", 0.8333, 0.3333, 0.5029], ["Si", 0.0, 0.6667, 0.5029], ["Si", 0.0, 0.1667, 0.5029], ["C", 0.1667, 0.6667, 0.4887], ["C", 0.3333, 0.0, 0.4887], ["C", 0.1667, 0.1667, 0.4887], ["C", 0.3333, 0.5, 0.4887], ["C", 0.5, 0.8333, 0.4887], ["C", 0.5, 0.3333, 0.4887], ["C", 0.6667, 0.6667, 0.4887], ["C", 0.8333, 0.0, 0.4887], ["C", 0.6667, 0.1667, 0.4887], ["C", 0.8333, 0.5, 0.4887], ["C", 0.0, 0.8333, 0.4887], ["C", 0.0, 0.3333, 0.4887], ["Si", 0.1667, 0.6667, 0.4462], ["Si", 0.3333, 0.0, 0.4462], ["Si", 0.1667, 0.1667, 0.4462], ["Si", 0.3333, 0.5, 0.4462], ["Si", 0.5, 0.8333, 0.4462], ["Si", 0.5, 0.3333, 0.4462], ["Si", 0.6667, 0.6667, 0.4462], ["Si", 0.8333, 0.0, 0.4462], ["Si", 0.6667, 0.1667, 0.4462], ["Si", 0.8333, 0.5, 0.4462], ["Si", 0.0, 0.8333, 0.4462], ["Si", 0.0, 0.3333, 0.4462], ["C", 1.0, 0.5, 0.4322], ["C", 0.1667, 0.8333, 0.4322], ["C", 0.0, 0.0, 0.4322], ["C", 0.1667, 0.3333, 0.4322], ["C", 0.3333, 0.6667, 0.4322], ["C", 0.3333, 0.1667, 0.4322], ["C", 0.5, 0.5, 0.4322], ["C", 0.6667, 0.8333, 0.4322], ["C", 0.5, 1.0, 0.4322], ["C", 0.6667, 0.3333, 0.4322], ["C", 0.8333, 0.6667, 0.4322], ["C", 0.8333, 0.1667, 0.4322], ["Si", 1.0, 0.5, 0.3897], ["Si", 0.1667, 0.8333, 0.3897], ["Si", 0.0, 0.0, 0.3897], ["Si", 0.1667, 0.3333, 0.3897], ["Si", 0.3333, 0.6667, 0.3897], ["Si", 0.3333, 0.1667, 0.3897], ["Si", 0.5, 0.5, 0.3897], ["Si", 0.6667, 0.8333, 0.3897], ["Si", 0.5, 1.0, 0.3897], ["Si", 0.6667, 0.3333, 0.3897], ["Si", 0.8333, 0.6667, 0.3897], ["Si", 0.8333, 0.1667, 0.3897], ["C", 0.1667, 0.6667, 0.3755], ["C", 0.3333, 0.0, 0.3755], ["C", 0.1667, 0.1667, 0.3755], ["C", 0.3333, 0.5, 0.3755], ["C", 0.5, 0.8333, 0.3755], ["C", 0.5, 0.3333, 0.3755], ["C", 0.6667, 0.6667, 0.3755], ["C", 0.8333, 0.0, 0.3755], ["C", 0.6667, 0.1667, 0.3755], ["C", 0.8333, 0.5, 0.3755], ["C", 0.0, 0.8333, 0.3755], ["C", 0.0, 0.3333, 0.3755], ["H", 0.1667, 0.6667, 0.3514], ["H", 0.3333, 0.0, 0.3514], ["H", 0.1667, 0.1667, 0.3514], ["H", 0.3333, 0.5, 0.3514], ["H", 0.5, 0.8333, 0.3514], ["H", 0.5, 0.3333, 0.3514], ["H", 0.6667, 0.6667, 0.3514], ["H", 0.8333, 0.0, 0.3514], ["H", 0.6667, 0.1667, 0.3514], ["H", 0.8333, 0.5, 0.3514], ["H", 0.0, 0.8333, 0.3514], ["H", 0.0, 0.3333, 0.3514], ["Si", 0.0001, 0.4997, 0.9999], ["Si", 0.1642, 0.8319, 0.9989], ["Si", 0.9912, 0.998, 0.9979], ["Si", 0.1649, 0.3321, 0.9993], ["Si", 0.3304, 0.6623, 0.0003], ["Si", 0.3279, 0.1643, 0.9989], ["Si", 0.4983, 0.4998, 0.0003], ["Si", 0.6656, 0.8338, 0.9998], ["Si", 0.4977, 0.9971, 0.9997], ["Si", 0.6623, 0.3316, 0.002], ["Si", 0.833, 0.6675, 0.9995], ["Si", 0.8305, 0.167, 0.0], ["C", 0.1661, 0.6666, 0.014], ["C", 0.3323, 0.9991, 0.0129], ["C", 0.1618, 0.1638, 0.0128], ["C", 0.3319, 0.4983, 0.0143], ["C", 0.4971, 0.831, 0.0133], ["C", 0.4959, 0.3315, 0.0142], ["C", 0.666, 0.6676, 0.0137], ["C", 0.8289, 0.0001, 0.0142], ["C", 0.6625, 0.1647, 0.0143], ["C", 0.8317, 0.4989, 0.0135], ["C", 0.9989, 0.8343, 0.0132], ["C", 0.9979, 0.3318, 0.014], ["Si", 0.1666, 0.6667, 0.0564], ["Si", 0.3332, 0.9998, 0.056], ["Si", 0.1653, 0.1658, 0.0557], ["Si", 0.3329, 0.4995, 0.0565], ["Si", 0.4992, 0.8327, 0.0564], ["Si", 0.4988, 0.3328, 0.0566], ["Si", 0.6668, 0.6672, 0.0563], ["Si", 0.8328, 1.0, 0.0564], ["Si", 0.6656, 0.166, 0.0568], ["Si", 0.8334, 0.5, 0.0564], ["Si", 0.9998, 0.8338, 0.0559], ["Si", 0.9997, 0.3327, 0.0563], ["C", 0.1667, 0.5, 0.0706], ["C", 0.3333, 0.8333, 0.0706], ["C", 0.1667, 1.0, 0.0706], ["C", 0.3333, 0.3333, 0.0706], ["C", 0.5, 0.6667, 0.0706], ["C", 0.5, 0.1667, 0.0706], ["C", 0.6667, 0.5, 0.0706], ["C", 0.8333, 0.8333, 0.0706], ["C", 0.6667, 1.0, 0.0706], ["C", 0.8333, 0.3333, 0.0706], ["C", 0.0, 0.6667, 0.0706], ["C", 0.0, 0.1667, 0.0706], ["Si", 0.1667, 0.5, 0.1132], ["Si", 0.3333, 0.8333, 0.1132], ["Si", 0.1667, 1.0, 0.1132], ["Si", 0.3333, 0.3333, 0.1132], ["Si", 0.5, 0.6667, 0.1132], ["Si", 0.5, 0.1667, 0.1132], ["Si", 0.6667, 0.5, 0.1132], ["Si", 0.8333, 0.8333, 0.1132], ["Si", 0.6667, 1.0, 0.1132], ["Si", 0.8333, 0.3333, 0.1132], ["Si", 0.0, 0.6667, 0.1132], ["Si", 0.0, 0.1667, 0.1132], ["C", 0.1667, 0.6667, 0.1274], ["C", 0.3333, 0.0, 0.1274], ["C", 0.1667, 0.1667, 0.1274], ["C", 0.3333, 0.5, 0.1274], ["C", 0.5, 0.8333, 0.1274], ["C", 0.5, 0.3333, 0.1274], ["C", 0.6667, 0.6667, 0.1274], ["C", 0.8333, 0.0, 0.1274], ["C", 0.6667, 0.1667, 0.1274], ["C", 0.8333, 0.5, 0.1274], ["C", 0.0, 0.8333, 0.1274], ["C", 0.0, 0.3333, 0.1274], ["Si", 0.1667, 0.6667, 0.1698], ["Si", 0.3333, 0.0, 0.1698], ["Si", 0.1667, 0.1667, 0.1698], ["Si", 0.3333, 0.5, 0.1698], ["Si", 0.5, 0.8333, 0.1698], ["Si", 0.5, 0.3333, 0.1698], ["Si", 0.6667, 0.6667, 0.1698], ["Si", 0.8333, 0.0, 0.1698], ["Si", 0.6667, 0.1667, 0.1698], ["Si", 0.8333, 0.5, 0.1698], ["Si", 0.0, 0.8333, 0.1698], ["Si", 0.0, 0.3333, 0.1698], ["C", 1.0, 0.5, 0.1838], ["C", 0.1667, 0.8333, 0.1838], ["C", 0.0, 0.0, 0.1838], ["C", 0.1667, 0.3333, 0.1838], ["C", 0.3333, 0.6667, 0.1838], ["C", 0.3333, 0.1667, 0.1838], ["C", 0.5, 0.5, 0.1838], ["C", 0.6667, 0.8333, 0.1838], ["C", 0.5, 1.0, 0.1838], ["C", 0.6667, 0.3333, 0.1838], ["C", 0.8333, 0.6667, 0.1838], ["C", 0.8333, 0.1667, 0.1838], ["Si", 1.0, 0.5, 0.2264], ["Si", 0.1667, 0.8333, 0.2264], ["Si", 0.0, 0.0, 0.2264], ["Si", 0.1667, 0.3333, 0.2264], ["Si", 0.3333, 0.6667, 0.2264], ["Si", 0.3333, 0.1667, 0.2264], ["Si", 0.5, 0.5, 0.2264], ["Si", 0.6667, 0.8333, 0.2264], ["Si", 0.5, 1.0, 0.2264], ["Si", 0.6667, 0.3333, 0.2264], ["Si", 0.8333, 0.6667, 0.2264], ["Si", 0.8333, 0.1667, 0.2264], ["C", 0.1667, 0.6667, 0.2406], ["C", 0.3333, 0.0, 0.2406], ["C", 0.1667, 0.1667, 0.2406], ["C", 0.3333, 0.5, 0.2406], ["C", 0.5, 0.8333, 0.2406], ["C", 0.5, 0.3333, 0.2406], ["C", 0.6667, 0.6667, 0.2406], ["C", 0.8333, 0.0, 0.2406], ["C", 0.6667, 0.1667, 0.2406], ["C", 0.8333, 0.5, 0.2406], ["C", 0.0, 0.8333, 0.2406], ["C", 0.0, 0.3333, 0.2406], ["H", 0.1667, 0.6667, 0.2646], ["H", 0.3333, 0.0, 0.2646], ["H", 0.1667, 0.1667, 0.2646], ["H", 0.3333, 0.5, 0.2646], ["H", 0.5, 0.8333, 0.2646], ["H", 0.5, 0.3333, 0.2646], ["H", 0.6667, 0.6667, 0.2646], ["H", 0.8333, 0.0, 0.2646], ["H", 0.6667, 0.1667, 0.2646], ["H", 0.8333, 0.5, 0.2646], ["H", 0.0, 0.8333, 0.2646], ["H", 0.0, 0.3333, 0.2646], ["O", 0.4742, 0.2883, 0.9138], ["Al", 0.9947, 0.5155, 0.8885], ["Al", 0.6893, 0.0237, 0.764], ["Ga", 0.2054, 0.8939, 0.8308], ["Al", 0.889, 0.2192, 0.8218], ["O", 0.515, 0.892, 0.758], ["O", 0.345, 0.3421, 0.8144], ["O", 0.0395, 0.8356, 0.8534], ["O", 0.1431, 0.9969, 0.7009], ["O", 0.0103, 0.5007, 0.654], ["O", 0.0845, 0.7056, 0.8029], ["O", 0.3565, 0.7917, 0.9136], ["O", 0.015, 0.3503, 0.7498], ["Al", 0.0416, 0.6849, 0.764], ["Al", 0.5873, 0.8006, 0.8725], ["O", 0.5434, 0.3301, 0.7585], ["Al", 0.0038, 0.333, 0.6764], ["O", 0.2324, 0.5325, 0.8152], ["Al", 0.0775, 0.5535, 0.8201], ["Al", 0.8512, 0.5219, 0.6797], ["O", 0.7249, 0.7727, 0.8516], ["Al", 0.7431, 0.1001, 0.8866], ["O", 0.6809, 0.5064, 0.6961], ["O", 0.3329, 0.6562, 0.9621], ["O", 0.4848, 0.485, 0.6528], ["O", 0.1968, 0.6796, 0.749], ["O", 0.6717, 0.1986, 0.907], ["Al", 0.2949, 0.1587, 0.9245], ["O", 0.5685, 0.3653, 0.8557], ["O", 0.5462, 0.2059, 0.6998], ["Al", 0.1675, 0.2091, 0.8337], ["Al", 0.1104, 0.2636, 0.7672], ["Al", 0.856, 0.3509, 0.7393], ["O", 0.8283, 0.6617, 0.9633], ["O", 0.645, 0.8293, 0.6529], ["Ga", 0.0646, 0.9734, 0.89], ["O", 0.0004, 0.175, 0.6962], ["O", 0.5861, 0.2083, 0.8198], ["O", 0.8791, 0.5154, 0.7555], ["Al", 0.1527, 0.4856, 0.9461], ["Al", 0.5074, 0.3395, 0.6785], ["O", 0.9611, 0.9929, 0.9622], ["Al", 0.5265, 0.8416, 0.6798], ["O", 0.1639, 0.8333, 0.9627], ["O", 0.2646, 0.0993, 0.8325], ["O", 0.6173, 0.9764, 0.8589], ["Al", 0.0435, 0.2445, 0.8915], ["Al", 0.4426, 0.2535, 0.8281], ["Al", 0.4915, 0.8194, 0.9401], ["O", 0.8937, 0.8433, 0.911], ["O", 0.8358, 0.2028, 0.6532], ["O", 0.1781, 0.3389, 0.8613], ["O", 0.1702, 0.3492, 0.9629], ["Ga", 0.1771, 0.1689, 0.6802], ["O", 0.12, 0.5793, 0.8588], ["O", 0.5159, 0.9963, 0.9608], ["O", 0.1643, 0.8181, 0.6534], ["Al", 0.5258, 0.182, 0.7391], ["Al", 0.3591, 0.5085, 0.6796], ["O", 0.6792, 0.0111, 0.6979], ["O", 0.0437, 0.221, 0.805], ["Al", 0.6423, 0.3556, 0.891], ["O", 0.8651, 0.6707, 0.6532], ["O", 0.7226, 0.529, 0.8089], ["O", 0.5342, 0.6368, 0.7967], ["O", 0.3564, 0.8107, 0.6996], ["Al", 0.2597, 0.5292, 0.8562], ["O", 0.1515, 0.1676, 0.906], ["Al", 0.9098, 0.8813, 0.8393], ["Al", 0.7368, 0.3952, 0.8331], ["Al", 0.6797, 0.6709, 0.8171], ["Al", 0.3624, 0.851, 0.7385], ["O", 0.0307, 0.8408, 0.7545], ["O", 0.5129, 0.6664, 0.6991], ["O", 0.6693, 0.3357, 0.6533], ["O", 0.3442, 0.3419, 0.6967], ["O", 0.0102, 0.0561, 0.8536], ["O", 0.16, 0.3375, 0.6532], ["Al", 0.6646, 0.1612, 0.6765], ["Al", 0.5757, 0.415, 0.9427], ["O", 0.3487, 0.0145, 0.7446], ["Ga", 0.6961, 0.502, 0.7664], ["O", 0.2308, 0.9835, 0.9065], ["O", 0.1832, 0.5035, 0.6984], ["O", 0.6478, 0.3164, 0.9636], ["O", 0.5277, 0.0066, 0.6536], ["Al", 0.6637, 0.1702, 0.9469], ["O", 0.6366, 0.8725, 0.9098], ["O", 0.7273, 0.0723, 0.8034], ["O", 0.0753, 0.4222, 0.9086], ["O", 0.8595, 0.3603, 0.699], ["O", 0.6577, 0.841, 0.9621], ["O", 0.1409, 0.1305, 0.7557], ["O", 0.9006, 0.3936, 0.815], ["O", 0.6982, 0.1876, 0.7492], ["Al", 0.6793, 0.6667, 0.7077], ["O", 0.0286, 0.9939, 0.6528], ["O", 0.0174, 0.5047, 0.9635], ["O", 0.3468, 0.1899, 0.6538], ["O", 0.8206, 0.4365, 0.8703], ["O", 0.4344, 0.6408, 0.8655], ["O", 0.5039, 0.4961, 0.9637], ["O", 0.8485, 0.8283, 0.8014], ["Al", 0.1775, 0.0087, 0.7394], ["O", 0.8099, 0.1678, 0.9635], ["Al", 0.1857, 0.6865, 0.6783], ["Al", 0.8643, 0.8463, 0.7616], ["Al", 0.3609, 0.5002, 0.7965], ["Ga", 0.2104, 0.8167, 0.9247], ["O", 0.3756, 0.9098, 0.823], ["Al", 0.8428, 0.0068, 0.7061], ["Al", 0.56, 0.0284, 0.8255], ["O", 0.3276, 0.1664, 0.9626], ["O", 0.8222, 0.9825, 0.748], ["O", 0.0177, 0.6757, 0.6967], ["O", 0.7134, 0.5116, 0.9154], ["O", 0.8848, 0.2182, 0.8613], ["O", 0.8432, 0.8386, 0.6995], ["Al", 0.8719, 0.676, 0.9259], ["Al", 0.1838, 0.5103, 0.7384], ["O", 0.0215, 0.6649, 0.9108], ["Al", 0.8219, 0.9431, 0.9345], ["Al", 0.0114, 0.8382, 0.6779], ["O", 0.2714, 0.4421, 0.7612], ["O", 0.8798, 0.099, 0.9093], ["O", 0.3302, 0.6588, 0.6538], ["O", 0.7261, 0.6726, 0.7477]]}, "definitions": "The barrier for holes is the channel's valence edge less the insulator's, and that for electrons is the insulator's conduction edge less the channel's. By our own rule, the glass's valence edge passes over one filled level for every 20 anions, which in oxides usually puts it 0.2 to 0.7 eV under the highest, and with nitrogen can put it further. Its conduction edge passes over up to as many empty levels that are spread over fewer than ten atoms.", "notes_on_the_results": {"known_limit": "Against 12 measured cases on GaN and SiC, ten of this method's conduction edges were within about 0.8 eV, as often high as low. MgO's was about 3 eV too low, and that of an oxide of Al and Ti 1.5 eV too high. So a change in the barrier for electrons between insulators was no better than predicting none. "}, "run_times": ["r²SCAN and HSE06 on the channel's crystal (8 atoms): 8 s on 16 vCPUs (Intel Xeon).", "melt, quench and vibrations of the glass with PET-MAD, 6 runs (125 atoms): 2,882 to 3,469 s each on 4 vCPUs (AMD EPYC).", "r²SCAN relaxation of the glass in the DFT code, 6 runs (125 atoms): 82 to 259 s each on 16 vCPUs (AMD EPYC).", "levels of the glass in the DFT code, once with HSE06 and twice with dielectric-dependent PBE0, 6 runs (125 atoms): 186 to 327 s each on 16 vCPUs (AMD EPYC).", "melt and quench of the insulator on the channel with PET-MAD, 10 runs (295 atoms): 742 to 1,776 s each on 16 vCPUs (AMD EPYC, Intel Xeon).", "r²SCAN relaxation of the stack in the DFT code, 10 runs (391 atoms): 136 to 363 s each on 16 vCPUs (AMD EPYC, Intel Xeon)."]}